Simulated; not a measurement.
{"formula": "RuAuSb6", "space_group": "C2/m", "property": "Mössbauer parameters", "of": {"nucleus": "99Ru"}, "method": {"name": "r²SCAN+rVV10", "program": "dft", "known_error": "In our tests its isomer shifts missed 11 measured ones by 0.06 mm/s on average, of a range of 1.9."}, "notes": ["The parameters are for atoms at rest. Velocities are for the γ ray of 89.4 keV. The coupling is eQVzz, for the excited level's tabulated quadrupole moment Q of +231 mb (Stone, IAEA, INDC(NDS)-0833, 2021).", "The isomer shift is against Ru metal, from the density at the nucleus by a straight line that is fitted to the measured shifts of 11 sites. Four of those are complex ions, which we calculated in salts of our own choice. We haven't compared this nucleus's calculated couplings with measured ones.", "Spin–orbit coupling is left out, which can move the gradients at and beside Au and Sb. In our tests it moved some heavy elements' by next to nothing, and Bi's in Bi₂Se₃ by over half."], "caution": "Some of these results are doubtful; see the notes after them.", "values": {"sites": {"Ru": {"isomer_shift_mm_per_s": -0.48, "quadrupole_coupling_mm_per_s": 0.17, "Vzz_1e21_V_per_m2": 2.22, "asymmetry": 0.48, "Vzz_axis": "at 15° to its shortest bond (to Sb)"}}}, "structure": {"cell": {"a": 13.314, "b": 9.42, "c": 9.447, "beta": 134.45}, "sites": [["Ru", "4e", 0.25, 0.25, 0], ["Au", "4f", 0.25, 0.25, 0.5], ["Sb", "4i", 0.1436, 0, 0.2948], ["Sb", "4i", 0.1695, 0, 0.0164], ["Sb", "8j", 0.0098, 0.3474, 0.8541], ["Sb", "8j", 0.1516, 0.1569, 0.6622]], "relaxed_in": "r²SCAN+rVV10", "starting_structure": "a calculated one from the Alexandria database"}, "ground_state": {"method": "r²SCAN+rVV10", "program": "dft", "energy_above_hull_meV_per_atom": 19, "magnetic_order": "none"}, "notes_on_the_results": {"notes": ["At Ru, a coarser mesh of k-points changes the quadrupole coupling by 0.01 mm/s.", "By Löwdin's projections, Ru's d orbitals hold 7.64 electrons, and dxy + dx²−y² − (dxz + dyz)/2 − dz² is +0.05, with z along the axis of Vzz. These counts move charge from anions to cations, so they compare only between sites with like neighbours, and to about 0.03 electron. A positive imbalance makes Vzz more positive, but uneven p orbitals, which aren't counted, often outweigh it."]}, "run_times": {"this_property": ["r²SCAN+rVV10 single point with electric field gradients, 2 runs (16 atoms): 28 s (6×6×6 k-mesh) and 48 s (500 k-points) on 16 vCPUs (Intel Xeon).", "r²SCAN+rVV10 single point (16 atoms, 6×6×6 k-mesh): 66 s on 16 vCPUs (Intel Xeon).", "Together these used 38 vCPU-minutes."]}}